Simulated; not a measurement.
{"formula": "TlYSn2Cl8", "space_group": "P-1", "property": "electric field gradients and quadrupole couplings", "method": {"name": "r²SCAN+rVV10", "program": "dft", "known_error": "In our tests on 74 crystals, 83 quadrupole couplings of various elements lay typically 10% from the measured ones, and within 25% four times in five, though small ones can be far off."}, "notes": ["The gradients are for atoms at rest. Vzz is the tensor's principal value of largest size. A coupling is the size of eQVzz/h, for the isotope's tabulated quadrupole moment Q (Stone, IAEA, INDC(NDS)-0833, 2021). A site's number counts its element's sites in the structure's order.", "Spin–orbit coupling is left out, which can move the gradients at and beside Tl and Sn. In our tests it moved some heavy elements' by next to nothing, and Bi's in Bi₂Se₃ by over half.", "We haven't compared a gradient at Tl with measurement, so the known error doesn't cover it.", "The remaining notes are on the crystal's structure and ground state.", "The gap of a halide in r²SCAN+rVV10 is typically 25 to 35% too narrow, by our tests."], "caution": "Some of these results are doubtful; see the notes after them.", "structure": {"cell": {"a": 5.999, "b": 6.574, "c": 9.14, "alpha": 83.9, "beta": 87.56, "gamma": 90.7}, "sites": [["Tl", "1a", 0, 0, 0], ["Y", "1b", 0, 0, 0.5], ["Sn", "2i", 0.5323, 0.5126, 0.2444], ["Cl", "2i", 0.2259, 0.8386, 0.2915], ["Cl", "2i", 0.2549, 0.3383, 0.4616], ["Cl", "2i", 0.2643, 0.865, 0.7146], ["Cl", "2i", 0.2489, 0.397, 0.0724]], "relaxed_in": "r²SCAN+rVV10", "starting_structure": "a calculated one from the Alexandria database"}, "values": {"sites": {"Tl": {"Vzz_1e21_V_per_m2": -9.79, "asymmetry": 0.57}, "Y": {"Vzz_1e21_V_per_m2": -3.34, "asymmetry": 0.37}, "Sn": {"Vzz_1e21_V_per_m2": -14.3, "asymmetry": 0.18}, "Cl1": {"Vzz_1e21_V_per_m2": 6.24, "asymmetry": 0.81, "Vzz_axis": "at 20° to its shortest bond (to Y)", "isotope": "35Cl", "quadrupole_coupling_size_MHz": 12.3, "highest_NQR_line_MHz": 6.81}, "Cl2": {"Vzz_1e21_V_per_m2": 9.5, "asymmetry": 0.59, "Vzz_axis": "at 32° to its shortest bond (to Y)", "isotope": "35Cl", "quadrupole_coupling_size_MHz": 18.8, "highest_NQR_line_MHz": 9.92}, "Cl3": {"Vzz_1e21_V_per_m2": 7.17, "asymmetry": 0.86, "Vzz_axis": "at 36° to its shortest bond (to Y)", "isotope": "35Cl", "quadrupole_coupling_size_MHz": 14.2, "highest_NQR_line_MHz": 7.91}, "Cl4": {"Vzz_1e21_V_per_m2": 10.9, "asymmetry": 0.11, "Vzz_axis": "towards a neighbouring Sn", "isotope": "35Cl", "quadrupole_coupling_size_MHz": 21.5, "highest_NQR_line_MHz": 10.8}}}, "ground_state": {"method": "r²SCAN+rVV10", "program": "dft", "energy_above_hull_meV_per_atom": 58, "magnetic_order": "none"}, "notes_on_the_results": {"notes": ["By Löwdin's projections, Cl2's p orbital along the axis of Vzz holds 1.70 electrons, and the two across it 1.88 each on average; Cl3's p orbital along the axis of Vzz holds 1.73 electrons, and the two across it 1.86 each on average; Cl4's p orbital along the axis of Vzz holds 1.66 electrons, and the two across it 1.89 each on average. These counts move charge from anions to cations, so they compare only between sites with like neighbours, and to about 0.03 electron. In our tests such counts followed large changes of a gradient, but not always those of about 10%.", "Where the asymmetry is near 1, Vzz's sign and axis say little.", "The remaining notes are on the crystal's structure and ground state.", "The crystal's relaxation moved far from the starting structure."]}, "run_times": {"this_property": ["r²SCAN+rVV10 single point with electric field gradients (12 atoms, 120 k-points): 9 s on 16 vCPUs (AMD EPYC).", "r²SCAN+rVV10 single point (12 atoms, 120 k-points): 24 s on 16 vCPUs (Intel Xeon).", "Together these used 8.8 vCPU-minutes."]}}